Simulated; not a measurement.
{"formula": "TiVAl2", "space_group": "I4/mmm", "property": "magnetic moments under pressure", "method": {"name": "r²SCAN, from cells of slightly less and more volume with the shape and atoms relaxed, at 0 K", "program": "dft", "known_error": "In our tests of r²SCAN on three strongly magnetic metals, the net moment's fall with pressure was within 12% of the measured one in two of them, but three times too small in YFe₂, and in 29 crystals whose d ln m/d ln V was 1 or more, another meta-GGA found no magnetic order in half, and typically differed by a factor of two in the rest."}, "notes": ["The remaining notes are on the crystal's structure and ground state.", "r²SCAN can give a metal moments that are too large, or that the real one lacks, and can choose the wrong order."], "values": {"log_moment_slope_with_log_volume": 3.27, "hydrostatic_bulk_modulus_GPa": 115}, "structure": {"cell": {"a": 3.912, "c": 7.998}, "sites": [["Ti", "2a", 0, 0, 0], ["V", "2b", 0, 0, 0.5], ["Al", "4d", 0, 0.5, 0.25]], "relaxed_in": "r²SCAN", "starting_structure": "a calculated one from the Alexandria database"}, "ground_state": {"method": "r²SCAN", "program": "dft", "energy_above_hull_meV_per_atom": 23, "magnetic_order": "ferrimagnetic"}, "notes_on_the_results": {"notes": ["With 2% less and more volume (steps of 0.02 in ln V), and the shape and atoms relaxed, in the same magnetic order, the pressure changes by +2.40 and −2.20 GPa, which is a bulk modulus of 115 GPa. Each 1% of volume changes a by 0.33% and c by 0.35%.", "The integral of the spin density's size, which is 0.69 μB per atom, changes by −6.61% when squeezed and by +6.46% when stretched, so d ln m/d ln V is 3.27. The net moment changes by −0.038 and +0.039 μB per formula unit."]}, "run_times": {"this_property": ["r²SCAN relaxation in a fixed cell, 5 runs (4 atoms, 3,456 k-points, spin-polarised, 1 step): 7 to 11 s each on 16 vCPUs, summing to 43 s."]}}